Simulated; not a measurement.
{"material": "amorphous Al₆₆Ta₂₅Ti₉ oxide", "family": "amorphous high-κ oxides", "design": {"base": "Al", "second": "Ti", "second_percent": 9, "third": "Ta", "third_percent": 25, "fourth": null, "fourth_percent": 0, "nitrogen": 0}, "nominal_atomic_percent": {"Al": 23.61, "O": 64.22, "Ta": 8.94, "Ti": 3.22}, "method": "One cell of this glass, which learned potentials quenched from the melt and DFT then relaxed. One cell's values scatter about the glass's. Springs kept the hot anions from pairing. So fast a quench leaves more disorder than a real glass has, and the composition may really crystallise or unmix. VASP then calculated the cells in r²SCAN+rVV10 at one k-point, without spin. A cell counts as relaxed if no force is over 0.15 eV/Å. A learned potential proposes how the ions follow a strain or a field, and directions in which it slides are pinned. That can leave one cell's modulus a fifth too high. The moduli are Voigt's averages, an upper bound. Neighbours are counted within 1.32 times the cation's usual distance to its three nearest anions, and their means are over the cations. The mean bond length averages each kind of bond's median. The formation energy is from the elements' crystals and molecules, whose runs had their own cutoff and k-meshes, with no correction. The electrons' responses are plain r²SCAN's. The spectrum is of independent electrons on a finer mesh, with the empty bands raised by HSE06's shift. Tauc's line is fitted where α is 30,000 to 200,000 per cm, and no gap is given where it ends well below the cells' lowest transitions. The index is at 633 nm, from ε∞ in a finite field, with that spectrum's dispersion.", "check_against_measurements": {"summary": "Against measurements on dense films and bulk glasses of oxides and oxynitrides, this method's mean error, and its root-mean-square error in a change, were: density 1% low and 5% (45 cases); Young's modulus 18% low and 21% (29 cases); index 1% high and 3% (34 cases); dielectric constant κ 3% low and 37% (76 cases); Tauc gap 13% low and 23% (31 cases, and 1 with no value). Over amorphous materials of all sorts, they were 1% high and 2% for 50 bond lengths, and 1% high and 13% for 53 coordination numbers. No formation energy or thermal conductivity was compared.", "properties": {"density": {"bar": "met", "least_change_taken_as_resolved": "12%"}, "Young's modulus": {"bar": "missed, with an error in a change of 21% (23% among films), against a bar of 11% and 64% for predicting no change", "least_change_taken_as_resolved": "26%"}, "refractive index": {"bar": "missed, with an error in a change of 4.1% among films, against a bar of 3.5% and 19% for predicting no change", "least_change_taken_as_resolved": "7%"}, "dielectric constant κ": {"bar": "missed, with an error in a change of 37% (45% among films), against a bar of 15% and 90% for predicting no change", "least_change_taken_as_resolved": "57%"}, "Tauc gap": {"bar": "missed, with an error in a change of 23%, against a bar of 9% and 39% for predicting no change", "least_change_taken_as_resolved": "26%"}, "mean bond length": {"bar": "missed, with an error in a change of 2.7% among films, against a bar of 2% and 22% for predicting no change", "least_change_taken_as_resolved": "4%"}, "mean coordination number": {"bar": "missed, with an error in a change of 13% (15% among films), against a bar of 10% and 69% for predicting no change", "least_change_taken_as_resolved": "17%"}}}, "atoms_in_the_cell": {"Al": 23, "O": 63, "Ta": 9, "Ti": 3}, "density_g_per_cm3": 4.731, "youngs_modulus_gpa": 121.546, "mean_coordination": 5.029, "mean_bond_length_angstrom": 1.88, "formation_energy_ev_per_atom": -3.121, "static_dielectric_constant": 10.732, "refractive_index": 1.849, "tauc_gap_ev": 4.67, "bulk_modulus_gpa": 92.064, "shear_modulus_gpa": 47.48, "electronic_dielectric_constant": 3.32, "hse06_gap_between_levels_at_gamma_ev": 4.233, "failures": [], "structure_from_the_learned_potential": {"cubic_cell_side_angstrom": 10.629, "positions_angstrom": {"Al": [[1.243, 6.502, 3.766], [6.908, 0.972, 4.679], [8.047, 2.089, 6.682], [10.032, 5.223, 1.372], [5.931, 3.997, 8.099], [3.729, 7.109, 2.443], [5.32, 5.641, 5.493], [6.953, 3.973, 0.79], [5.053, 9.939, 2.874], [6.418, 7.123, 7.509], [9.234, 7.654, 2.829], [7.618, 8.365, 5.605], [4.992, 1.915, 1.998], [6.445, 0.093, 7.669], [9.726, 10.1, 4.551], [3.468, 4.583, 3.425], [8.932, 9.691, 7.777], [4.427, 0.191, 10.253], [4.811, 7.79, 10.226], [2.461, 5.462, 0.419], [2.464, 9.319, 4.462], [6.873, 0.648, 0.441], [0.251, 2.859, 0.14]], "O": [[5.298, 8.167, 2.736], [1.377, 2.06, 9.681], [8.674, 4.386, 0.442], [9.842, 6.785, 0.073], [6.716, 5.195, 4.466], [9.7, 5.103, 8.277], [9.927, 9.206, 2.998], [10.546, 7.513, 7.863], [5.296, 0.054, 1.239], [9.892, 1.008, 3.637], [5.941, 7.441, 5.712], [0.474, 7.137, 5.365], [2.748, 8.778, 6.204], [4.591, 2.935, 7.996], [6.444, 1.319, 6.341], [6.378, 8.445, 0.014], [5.676, 5.466, 7.228], [10.472, 6.43, 2.67], [1.124, 2.75, 4.803], [0.02, 1.596, 1.253], [1.751, 6.893, 10.296], [7.578, 3.492, 7.609], [1.969, 2.382, 7.346], [9.701, 4.606, 5.32], [6.562, 4.11, 9.731], [0.387, 9.458, 0.455], [8.366, 10.6, 0.965], [3.8, 9.197, 10.091], [8.025, 7.494, 4.062], [4.028, 1.856, 0.227], [4.096, 6.702, 0.712], [7.766, 10.048, 4.706], [5.773, 0.897, 3.4], [9.472, 9.153, 6.127], [3.502, 10.239, 3.506], [4.934, 10.046, 6.998], [6.594, 2.294, 1.172], [6.095, 0.413, 9.469], [9.054, 8.906, 9.405], [0.885, 9.889, 5.05], [3.999, 4.286, 5.464], [0.076, 10.502, 7.853], [8.077, 2.342, 4.84], [9.803, 3.864, 2.704], [9.883, 2.289, 6.586], [2.571, 5.627, 2.189], [7.987, 7.162, 1.681], [4.838, 7.706, 8.418], [1.957, 5.038, 4.378], [7.374, 6.512, 9.047], [7.233, 8.985, 7.401], [1.301, 5.071, 6.959], [8.228, 0.674, 7.854], [2.384, 7.834, 3.451], [4.107, 3.186, 2.702], [3.409, 0.507, 8.755], [3.122, 4.267, 9.92], [0.787, 4.467, 0.556], [1.739, 8.862, 8.418], [4.538, 6.047, 3.719], [6.359, 5.214, 1.811], [8.258, 6.787, 6.571], [9.688, 2.63, 9.352]], "Ta": [[3.635, 9.266, 7.987], [6.522, 6.478, 3.16], [2.179, 3.868, 5.945], [3.255, 2.552, 9.23], [0.483, 8.077, 9.786], [0.27, 1.697, 8.019], [9.902, 2.901, 4.245], [9.945, 5.975, 6.565], [8.016, 7.624, 10.353]], "Ti": [[0.816, 8.71, 6.634], [8.526, 4.153, 9.132], [10.03, 0.003, 1.632]]}}, "structure_relaxed_by_dft": {"cubic_cell_side_angstrom": 10.607, "positions_angstrom": {"Al": [[1.255, 6.476, 3.746], [6.875, 0.988, 4.681], [8.04, 2.099, 6.672], [9.998, 5.227, 1.368], [5.898, 3.973, 8.073], [3.712, 7.113, 2.444], [5.312, 5.626, 5.474], [6.907, 3.979, 0.792], [5.039, 9.938, 2.861], [6.428, 7.094, 7.485], [9.222, 7.628, 2.832], [7.604, 8.359, 5.596], [4.98, 1.922, 1.988], [6.438, 0.09, 7.654], [9.697, 10.079, 4.544], [3.465, 4.578, 3.443], [8.924, 9.663, 7.769], [4.421, 0.189, 10.227], [4.811, 7.757, 10.208], [2.456, 5.452, 0.44], [2.454, 9.326, 4.432], [6.872, 0.65, 0.435], [0.261, 2.845, 0.169]], "O": [[5.281, 8.17, 2.74], [1.366, 2.037, 9.678], [8.617, 4.43, 0.441], [9.838, 6.773, 0.08], [6.708, 5.176, 4.443], [9.692, 5.069, 8.258], [9.903, 9.184, 2.995], [10.525, 7.499, 7.843], [5.302, 0.055, 1.228], [9.867, 1.003, 3.637], [5.936, 7.427, 5.694], [0.475, 7.12, 5.351], [2.746, 8.78, 6.167], [4.522, 2.955, 7.923], [6.429, 1.333, 6.349], [6.376, 8.412, 0.032], [5.666, 5.448, 7.205], [10.449, 6.403, 2.676], [1.123, 2.732, 4.805], [0.088, 1.576, 1.288], [1.76, 6.873, 10.27], [7.557, 3.493, 7.603], [1.922, 2.366, 7.354], [9.673, 4.595, 5.301], [6.512, 4.077, 9.71], [0.415, 9.442, 0.462], [8.369, 10.579, 0.949], [3.809, 9.17, 10.058], [8.011, 7.493, 4.061], [4.02, 1.848, 0.224], [4.076, 6.682, 0.719], [7.735, 10.041, 4.703], [5.746, 0.918, 3.396], [9.449, 9.129, 6.109], [3.471, 10.249, 3.449], [4.947, 10.01, 6.939], [6.591, 2.29, 1.171], [6.089, 0.415, 9.442], [9.05, 8.879, 9.389], [0.876, 9.874, 5.036], [4.018, 4.262, 5.41], [0.075, 10.441, 7.845], [8.052, 2.347, 4.835], [9.779, 3.851, 2.676], [9.868, 2.293, 6.577], [2.54, 5.637, 2.214], [7.98, 7.12, 1.688], [4.854, 7.683, 8.398], [1.946, 5.015, 4.39], [7.366, 6.473, 9.029], [7.229, 8.964, 7.397], [1.311, 5.058, 6.944], [8.232, 0.678, 7.839], [2.37, 7.835, 3.444], [4.086, 3.201, 2.664], [3.418, 0.499, 8.72], [3.109, 4.253, 9.92], [0.778, 4.464, 0.559], [1.763, 8.817, 8.379], [4.527, 6.058, 3.717], [6.305, 5.225, 1.792], [8.236, 6.77, 6.566], [9.65, 2.623, 9.383]], "Ta": [[3.656, 9.242, 7.953], [6.51, 6.483, 3.153], [2.199, 3.84, 5.946], [3.229, 2.545, 9.208], [0.499, 8.065, 9.759], [0.232, 1.675, 8.035], [9.882, 2.893, 4.23], [9.933, 5.96, 6.547], [8.012, 7.59, 10.336]], "Ti": [[0.822, 8.698, 6.615], [8.494, 4.162, 9.125], [10.031, 10.604, 1.631]]}}, "run_times": ["melt and quench on the learned potential PET-MAD-S 1.6 (with VASP's single points, to correct its pressure), 6 runs (98 to 100 atoms): 6,281 to 8,844 s each on 4 vCPUs (AMD EPYC).", "r²SCAN+rVV10 relaxation in VASP, 6 runs (98 to 100 atoms): 314 to 5,880 s each on 16 vCPUs (AMD EPYC).", "r²SCAN response to a field in VASP, 4 runs (98 to 100 atoms): 1,144 to 1,499 s each on 16 vCPUs (AMD EPYC, Intel Xeon).", "r²SCAN+rVV10 force constants in VASP, 4 runs (98 to 100 atoms): 557 to 1,176 s each on 16 vCPUs (AMD EPYC, Intel Xeon).", "r²SCAN+rVV10 elastic constants in VASP, 6 runs (98 to 100 atoms): 742 to 1,636 s each on 16 vCPUs (AMD EPYC, Intel Xeon).", "HSE06 levels in VASP, 4 runs (98 to 100 atoms): 195 to 298 s each on 16 vCPUs (AMD EPYC).", "r²SCAN optical spectrum in VASP, 4 runs (98 to 100 atoms): 579 to 932 s each on 16 vCPUs (AMD EPYC, Intel Xeon)."]}